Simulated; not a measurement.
{"formula": "Ba2Cu2Te2S", "space_group": "C2/m", "property": "Bader charges", "method": {"name": "r²SCAN+rVV10, with Bader's analysis of the density", "program": "our DFT code", "known_error": "In our tests on over 100 crystals, our DFT code's and VASP's mean charges of an element differed by 0.01 e in the median, and by about 0.3 e at most, in perchlorates, where our DFT code's match a calculation with all the electrons."}, "notes": ["A Bader charge is not an oxidation state: in a salt it's usually smaller, and in an alloy it also counts how the atoms share the space.", "Our own script averages the atoms' charges, and gives any maximum of the density on a bond between two like atoms of a non-metal or metalloid to those atoms.", "The values leave out spin–orbit coupling.", "The remaining notes are on the crystal's structure and ground state.", "r²SCAN+rVV10 puts Cu's and Ag's filled d levels too high, so such a compound's gap is typically 0.6 to 1.1 eV too narrow, and can close.", "With spin–orbit coupling a gap in r²SCAN+rVV10 is usually too narrow, so it needn't be nearer the real one than the gap without."], "values": {"mean_charges_e": {"Ba": 1.39, "Cu": 0.26, "Te": -1.02, "S": -1.26}, "mean_basin_volumes_Å3": {"Ba": 27.2, "Cu": 15.1, "Te": 39.6, "S": 26.6}}, "structure": {"cell": {"a": 12.749, "b": 4.339, "c": 8.032, "beta": 121.05}, "sites": [["Ba", "4i", 0.4572, 0, 0.7068], ["Cu", "4i", 0.2044, 0, 0.0657], ["Te", "4i", 0.1868, 0, 0.7189], ["S", "2a", 0, 0, 0]], "relaxed_in": "r²SCAN+rVV10", "starting_structure": "a calculated one from the Alexandria database"}, "ground_state": {"method": "r²SCAN+rVV10", "program": "our DFT code", "energy_above_hull_meV_per_atom": 31, "magnetic_order": "none"}, "run_times": {"this_property": ["Our DFT code, r²SCAN+rVV10 single point with Bader charges (7 atoms, 200 k-points): 22 s on 4 vCPUs (AMD EPYC)."]}}